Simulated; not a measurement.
{"formula": "BiScTeO6", "space_group": "P-31c", "property": "infrared spectrum", "method": {"name": "r²SCAN, from the harmonic vibrations at Γ and the Born charges", "program": "dft", "known_error": "In our tests of r²SCAN on 200 measured infrared and Raman lines of 41 crystals, half of the frequencies were within 1.6% and nine in ten within 7%, soft ones worst, but no intensity was compared with a measurement."}, "notes": ["By symmetry, the optical modes are 3A1g + 8Eg, seen in Raman spectra alone; 5A2u + 9Eu, seen in infrared spectra alone; and 4A1u + 5A2g, seen in neither.", "Only a few kinds of bond are examined in naming a mode's motion, so it may also stretch others.", "The lines are at their harmonic, transverse frequencies. Stability away from Γ wasn't calculated. Intensities are areas, averaged over directions and for a mole of the formula as it's written. A relative one has the largest as 100, and is null where symmetry forbids the line. Brackets give the direction of the field that is absorbed. Only the main shares of the kinetic energy are given.", "The values leave out spin–orbit coupling.", "The remaining notes are on the crystal's structure and ground state.", "With spin–orbit coupling a gap in r²SCAN is usually too narrow, so it needn't be nearer the real one than the gap without."], "values": {"infrared_active_lines": 14, "strongest_line_cm-1": 377, "its_intensity_km_per_mol": 2342, "total_intensity_km_per_mol": 9771, "highest_polar_longitudinal_frequency_cm-1": 713, "lines": [{"frequency_cm-1": 75, "symmetry": "Eu (⊥ c)", "relative_intensity": 0, "raman_active": false, "kinetic_energy": "Bi 98%"}, {"frequency_cm-1": 97, "symmetry": "A2u (∥ c)", "relative_intensity": 15, "raman_active": false, "kinetic_energy": "Bi 48%, O 30%, Te 22%"}, {"frequency_cm-1": 97, "symmetry": "Eu (⊥ c)", "relative_intensity": 29, "raman_active": false, "kinetic_energy": "Bi 56%, O 21%, Te 17%"}, {"frequency_cm-1": 105, "symmetry": "Eg", "relative_intensity": null, "raman_active": true, "kinetic_energy": "Te 49%, O 33%, Sc 17%"}, {"frequency_cm-1": 128, "symmetry": "A2g", "relative_intensity": null, "raman_active": false, "kinetic_energy": "Te 67%, O 33%"}, {"frequency_cm-1": 140, "symmetry": "A1u", "relative_intensity": null, "raman_active": false, "kinetic_energy": "Bi 99%"}, {"frequency_cm-1": 153, "symmetry": "A2u (∥ c)", "relative_intensity": 9, "raman_active": false, "kinetic_energy": "Sc 50%, O 38%"}, {"frequency_cm-1": 156, "symmetry": "A2g", "relative_intensity": null, "raman_active": false, "kinetic_energy": "Sc 82%"}, {"frequency_cm-1": 185, "symmetry": "Eu (⊥ c)", "relative_intensity": 0, "raman_active": false, "kinetic_energy": "O 97%"}, {"frequency_cm-1": 200, "symmetry": "A2u (∥ c)", "relative_intensity": 9, "raman_active": false, "kinetic_energy": "O 63%, Sc 20%, Te 17%"}, {"frequency_cm-1": 228, "symmetry": "Eg", "relative_intensity": null, "raman_active": true, "kinetic_energy": "O 94%"}, {"frequency_cm-1": 295, "symmetry": "A2g", "relative_intensity": null, "raman_active": false, "kinetic_energy": "O 85%"}, {"frequency_cm-1": 295, "symmetry": "A1u", "relative_intensity": null, "raman_active": false, "kinetic_energy": "O 100%"}, {"frequency_cm-1": 307, "symmetry": "Eu (⊥ c)", "relative_intensity": 26, "raman_active": false, "kinetic_energy": "O 86%"}, {"frequency_cm-1": 325, "symmetry": "Eg", "relative_intensity": null, "raman_active": true, "kinetic_energy": "O 81%, Sc 15%"}, {"frequency_cm-1": 344, "symmetry": "Eu (⊥ c)", "relative_intensity": 20, "raman_active": false, "kinetic_energy": "Sc 65%, Te 18%, O 16%"}, {"frequency_cm-1": 348, "symmetry": "Eg", "relative_intensity": null, "raman_active": true, "kinetic_energy": "Sc 55%, Te 27%, O 18%"}, {"frequency_cm-1": 348, "symmetry": "A1g", "relative_intensity": null, "raman_active": true, "kinetic_energy": "O 100%"}, {"frequency_cm-1": 377, "symmetry": "Eu (⊥ c)", "relative_intensity": 100, "raman_active": false, "kinetic_energy": "O 78%, Te 22%"}, {"frequency_cm-1": 429, "symmetry": "Eg", "relative_intensity": null, "raman_active": true, "kinetic_energy": "O 92%"}, {"frequency_cm-1": 439, "symmetry": "A2u (∥ c)", "relative_intensity": 67, "raman_active": false, "kinetic_energy": "O 57%, Te 21%, Sc 20%"}, {"frequency_cm-1": 472, "symmetry": "Eu (⊥ c)", "relative_intensity": 55, "raman_active": false, "kinetic_energy": "O 92%"}, {"frequency_cm-1": 484, "symmetry": "Eg", "relative_intensity": null, "raman_active": true, "kinetic_energy": "O 92%"}, {"frequency_cm-1": 512, "symmetry": "Eu (⊥ c)", "relative_intensity": 16, "raman_active": false, "kinetic_energy": "O 99%", "motion": "stretches Te–O"}, {"frequency_cm-1": 513, "symmetry": "A2g", "relative_intensity": null, "raman_active": false, "kinetic_energy": "O 88%"}, {"frequency_cm-1": 571, "symmetry": "A2u (∥ c)", "relative_intensity": 27, "raman_active": false, "kinetic_energy": "O 92%", "motion": "stretches Te–O"}, {"frequency_cm-1": 573, "symmetry": "A1g", "relative_intensity": null, "raman_active": true, "kinetic_energy": "O 100%"}, {"frequency_cm-1": 575, "symmetry": "Eg", "relative_intensity": null, "raman_active": true, "kinetic_energy": "O 98%", "motion": "stretches Te–O"}, {"frequency_cm-1": 576, "symmetry": "A1u", "relative_intensity": null, "raman_active": false, "kinetic_energy": "O 99%"}, {"frequency_cm-1": 596, "symmetry": "Eu (⊥ c)", "relative_intensity": 44, "raman_active": false, "kinetic_energy": "O 92%", "motion": "stretches Te–O"}, {"frequency_cm-1": 639, "symmetry": "Eg", "relative_intensity": null, "raman_active": true, "kinetic_energy": "O 92%", "motion": "stretches Te–O"}, {"frequency_cm-1": 680, "symmetry": "A1u", "relative_intensity": null, "raman_active": false, "kinetic_energy": "O 100%", "motion": "stretches Te–O"}, {"frequency_cm-1": 686, "symmetry": "A1g", "relative_intensity": null, "raman_active": true, "kinetic_energy": "O 100%", "motion": "stretches Te–O"}, {"frequency_cm-1": 703, "symmetry": "A2g", "relative_intensity": null, "raman_active": false, "kinetic_energy": "O 81%", "motion": "stretches Te–O"}]}, "structure": {"cell": {"a": 5.357, "c": 9.79}, "sites": [["Bi", "2b", 0, 0, 0], ["Sc", "2c", "1/3", "2/3", 0.25], ["Te", "2d", "2/3", "1/3", 0.25], ["O", "12i", 0.0244, 0.3778, 0.6401]], "relaxed_in": "r²SCAN", "starting_structure": "a calculated one from the Alexandria database"}, "ground_state": {"method": "r²SCAN", "program": "dft", "energy_above_hull_meV_per_atom": 24, "magnetic_order": "none"}, "notes_on_the_results": {"notes": ["The Born charges, as means over directions and each element's atoms, are 5.15 for Bi, 3.84 for Sc, 5.58 for Te and −2.43 for O. A line's dipole needn't follow from the mean Born charges, since their principal values run from 2.98 to 4.26 for Sc and from −3.74 to −1.15 for O.", "The remaining notes are on the crystal's structure and ground state.", "Without spin–orbit coupling, a wide gap in r²SCAN of an oxide of Bi is typically within about 10% of the measured edge of absorption."]}, "run_times": {"this_property": ["r²SCAN DFPT Γ-point phonons, permittivity and Born charges with their ground state (18 atoms, 75 k-points, further k-points of its own for the field's response): 34 s on 16 vCPUs (AMD EPYC)."]}}